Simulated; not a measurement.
{"formula": "YbFe4Sb12", "space_group": "Im-3", "property": "magnetic moments under pressure", "method": {"name": "r²SCAN, from cells of slightly less and more volume with the shape and atoms relaxed, at 0 K", "program": "dft", "known_error": "In our tests of r²SCAN on three strongly magnetic metals, the net moment's fall with pressure was within 12% of the measured one in two of them, but three times too small in YFe₂, and in 29 crystals whose d ln m/d ln V was 1 or more, another meta-GGA found no magnetic order in half, and typically differed by a factor of two in the rest."}, "notes": ["The values leave out spin–orbit coupling.", "The remaining notes are on the crystal's structure and ground state.", "r²SCAN binds trivalent Yb too weakly, by about 0.6 eV for each Yb atom beyond its usual error, and divalent YbCl₂ by 0.4, in our tests against measurement. It also puts Yb's filled 4f levels too high, which narrows the gap of a compound of divalent Yb or closes it. r²SCAN puts the magnetic metals Cr, Fe and Co too low in energy beside many of their compounds, so one that has been made can seem unstable, most of all where that element is among its competing phases.", "r²SCAN can give a metal moments that are too large, or that the real one lacks, and can choose the wrong order."], "structure": {"cell": {"a": 9.186}, "sites": [["Yb", "2a", 0, 0, 0], ["Fe", "8c", 0.25, 0.25, 0.25], ["Sb", "24g", 0, 0.1596, 0.3354]], "relaxed_in": "r²SCAN", "starting_structure": "a calculated one from the Open Quantum Materials Database"}, "values": {"log_moment_slope_with_log_volume": 3.86, "hydrostatic_bulk_modulus_GPa": 73.4}, "ground_state": {"method": "r²SCAN", "program": "dft", "energy_above_hull_meV_per_atom": 53, "magnetic_order": "antiferromagnetic"}, "notes_on_the_results": {"notes": ["With 2% less and more volume (steps of 0.02 in ln V), and the shape and atoms relaxed, in the same magnetic order, the pressure changes by +1.56 and −1.37 GPa, which is a bulk modulus of 73.4 GPa.", "The integral of the spin density's size, which is 0.42 μB per atom, changes by −7.47% when squeezed and by +7.96% when stretched, so d ln m/d ln V is 3.86.", "The remaining notes are on the crystal's structure and ground state.", "Spin–orbit coupling takes the ground state's density of states at the Fermi level from 0.33 to 0.48 per eV per atom."]}, "run_times": {"this_property": ["r²SCAN relaxation in a fixed cell, 3 runs (34 atoms, 128 k-points, spin-polarised, 3 steps): 4.5 to 5.2 min each on 16 vCPUs (AMD EPYC), summing to 15 min."]}}